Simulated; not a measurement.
{"defect": "a vacancy of O", "place": "4.5 Å into the amorphous SiO₂ from interface 1, GaN(1-100) under SiO₂", "stack": "SiO₂ on GaN(1-100)", "series": ["the O vacancy in a stack of SiO₂ on GaN(1-100), by its depth at interface 1, GaN(1-100) under SiO₂"], "model": "The clean cell has 269 atoms and is 12.7 × 10.4 Å in the plane. It repeats 13 Å of GaN and 12 Å of amorphous SiO₂, with no vacuum. In the plane the GaN has r²SCAN's lattice constant (a = 3.184 Å). The film is one small, fully bonded network of about 2.2 g/cm³, which stands in for the glass. Each face has seven Ga–O and seven N–Si bonds to the film. The cell is one of 48 networks that were annealed by switching bonds under a model of springs, with four H atoms on chosen sorts of site. The learned potential PET-MAD relaxed the lowest, and r²SCAN chose among eight for a low energy, a clean gap, a small field in the channel and a usual density. The cell was aged until 47 anneals and pushes with PET-MAD proposed nothing that r²SCAN put 0.01 eV lower. r²SCAN then relaxed its atoms and its period. A real interface has many local structures, and this is only one.", "method": "Plane-wave PAW DFT in our DFT code, with waves that fade out about a cutoff of 510 eV and end at 561, the one k-point (¼, ¼, ¼) and 0.01 eV of Gaussian smearing. The meta-GGA r²SCAN and the screened hybrid HSE06 each relaxed all the atoms, at a fixed lattice. The learned potential PET-MAD, which knows no charge, relaxed 48 starts near this site and proposed 14 forms. Rough neutral single points, and then the relaxed states' orbitals, suggested which charges could be stable with the Fermi level between about -1.0 and 4.8 eV on HSE06's scale below. No charge past ±4 was tried, nor past ±2 in a cell that differs from the clean one only by an O atom or an added H. r²SCAN relaxed the likeliest forms, and some that were built by rule, with the charge +2, +1 or 0. In each charge that it held, it also relaxed any new form among the lowest two that another learned potential found from those forms and 32 or more distortions. That search had two rounds, whose starts and forms are counted together, repeats included. The second had more and other distortions, and handed up to twice as many forms to r²SCAN. HSE06 relaxed the lowest of them and further starts, with the charge +2, +1 or 0. Each charge's lowest state was then solved again, in every functional, with a free spin and a search for lower electronic states. A charge counts only if it stays at the defect. Its periodic images are removed by this study's own solution of Komsa and Pasquarello's model, with a Gaussian charge and a fitted dipole between layers of calculated permittivity, lined up at the far atoms. As a check, HSE06 relaxed each state again in a cell of twice the area, without that search. A layer's band edges are calculated apart, in the same functional on a k-mesh, and lined up by the potential at its inner atoms. They are the bulk material's, and lack a thin layer's confinement, though a monolayer's are those of the lone sheet. A crystal's have r²SCAN's shift from spin–orbit coupling, which nothing else has, and a glass's lie in the tails of its bands. No energy has vibrations or temperature.", "known_errors": "Against 10 measured levels of dangling bonds at Si and SiC under SiO₂, HSE06 was 0.58 eV off on average (28% of the gap). That failed our check, as it did no better between like cases than predicting no change. On Si its +1/0 levels were on average 0.31 eV too low (28%), and its 0/−1 levels 0.13 eV too high (12%). On SiC those of a C adatom over a second-layer C, which may not be the measured centre, were 2.01 eV too high (62%). On the hollow site, which was tried afterwards, its +1/0 level was 0.43 eV too low (13%), and its 0/−1 level 0.92 eV too high (28%). Against 46 measured levels of main-group defects in bulk crystals, placed in the middle of such stacks' channels, HSE06 gave a value for 43, and was 0.13 eV off on average (7% of the gap). That missed our marks, but beat predicting no change between like cases. Against 24 measured levels of transition metals placed likewise, HSE06 was 0.18 eV off on average (13% of the gap). That passed our check. Against 9 measured levels in insulators, which are less surely assigned, HSE06 gave a value for 7, and was 0.54 eV off on average (8% of the insulator's calculated gap), mostly too low. That missed our marks, but beat predicting no change between like cases. Against 36 measured valence offsets at insulators, HSE06 was 0.73 eV off on average (36% of their size), mostly too low. That missed our marks, but beat predicting no change between like cases. HSE06's isotropic hyperfine couplings were a median of 22% from 9 measured ones. That missed our marks, but beat predicting no change between like cases. A 4×4 k-mesh moved r²SCAN's formation energies of seven defects by up to 0.03 eV (about 1%) in a stack on Si that is 12 Å wide, and a Si vacancy's by 0.18 eV (about 5%) in one of 11 Å. The search for forms had one round unless the method says two, and it can miss a lower one, above all in a glass. After one round, a harder search put some charge over 0.1 eV lower in r²SCAN in 18 of 70 random defects, by 0.55 eV on average (19% of those formation energies) and up to 1.3. After two, a third round did so in 8 of 50 others, by 0.47 eV on average (23% of those formation energies) and up to 1.0. A state with fewer than two unpaired electrons had our DFT code's light search for lower electronic states, and its standard one lowered none of 180 such states. In 139 defects, VASP's r²SCAN levels on the same structures differed by 0.02 eV on average (0.8% of the first layer's HSE06 gap).", "notes": ["A cell of twice the area moves HSE06's energy of charge +2 by +0.20 eV, so the values aren't converged to better than that.", "The defect may have further levels in its own layer's wider gap, since a charge whose orbital lies in the bands of GaN can't be kept on it here."], "conventions": "Edges, levels and orbitals count from each functional's own valence edge of GaN, where that layer comes nearest to the defect. A formation energy has the Fermi level there, and exchanges atoms with O₂ molecules. Atoms keep their numbers in the clean stack. The near atoms' places count from the defect's centre, with z across the layers. Each is at its periodic image nearest that, so a bond may cross the cell's edge. An IAO charge is an atom's charge in our DFT code's intrinsic atomic orbitals. A distortion includes any shift of whole layers against each other, which so small a cell can exaggerate.", "the_site_in_the_clean_stack_in_HSE06": {"atoms": [{"atom": "O254", "bonds_angstrom": ["Si 1.616", "Si 1.620"], "bond_angles_degrees": [130.2], "iao_charge": -0.92}], "distances_between_its_neighbours_angstrom": [2.93]}, "band_edges_eV": {"HSE06": {"GaN": {"valence": 0.0, "conduction": 3.21}, "amorphous SiO₂": {"valence": -1.04, "conduction": 6.44}}, "HISS": {"GaN": {"valence": 0.0, "conduction": 4.06}, "amorphous SiO₂": {"valence": -1.28, "conduction": 7.26}}, "TASK": {"GaN": {"valence": 0.0, "conduction": 3.11}, "amorphous SiO₂": {"valence": -0.87, "conduction": 7.62}}, "r²SCAN": {"GaN": {"valence": 0.0, "conduction": 2.36}, "amorphous SiO₂": {"valence": -0.76, "conduction": 5.61}}, "G₀W₀ from HSE06, in the bulk crystal, on HSE06's scale, with no like correction to the defect's levels": {"known_error": "G₀W₀'s edges aren't shown to be better than the hybrids'. It has no vertex terms or vibrations, its gap of Si is 1.41 eV, or 26% over the 1.12 measured at room temperature, and a start from r²SCAN made seven crystals' gaps 6 to 15% narrower.", "GaN": {"valence": -0.8, "conduction": 3.11}}}, "lowest held charges as the Fermi level rises through the gap of GaN": {"HSE06": ["+2", "0"], "HISS": ["+2", "0"], "TASK": ["+2", "0"], "r²SCAN": ["+2", "0"]}, "charge_transition_levels": [{"charges": "+2/+1", "eV": {"HSE06": 1.47, "HISS": 1.7, "TASK": 1.33, "r²SCAN": 0.86}, "against GaN": {"in the gap": ["HSE06", "HISS", "TASK", "r²SCAN"]}, "in_HSE06": {"both_charges_can_be_the_lowest": false, "note": "The two charges differ in their bonds, so the distortion and any relaxation energy include that rebonding, which may have a barrier.", "from the edges of GaN, eV": {"over_valence": 1.47, "under_conduction": 1.74}, "from the edges of amorphous SiO₂, eV": {"over_valence": 2.51, "under_conduction": 4.96}, "eV in a cell of twice the area": 1.28}}, {"charges": "+2/0", "eV": {"HSE06": 0.92, "HISS": 1.23, "TASK": 0.71, "r²SCAN": 0.39}, "against GaN": {"in the gap": ["HSE06", "HISS", "TASK", "r²SCAN"]}, "in_HSE06": {"both_charges_can_be_the_lowest": true, "note": "The two charges differ in their bonds, so the distortion and any relaxation energy include that rebonding, which may have a barrier.", "from the edges of GaN, eV": {"over_valence": 0.92, "under_conduction": 2.29}, "from the edges of amorphous SiO₂, eV": {"over_valence": 1.96, "under_conduction": 5.51}, "eV in a cell of twice the area": 0.83}}, {"charges": "+1/0", "eV": {"HSE06": 0.37, "HISS": 0.76, "TASK": 0.09, "r²SCAN": -0.08}, "against GaN": {"in the gap": ["HSE06", "HISS", "TASK"], "under the valence edge": ["r²SCAN"]}, "in_HSE06": {"both_charges_can_be_the_lowest": false, "mass_weighted_distortion_angstrom_root_u": 2.8, "note": "The two charges differ in their bonds, so the distortion and any relaxation energy include that rebonding, which may have a barrier.", "from the edges of GaN, eV": {"over_valence": 0.37, "under_conduction": 2.84}, "from the edges of amorphous SiO₂, eV": {"over_valence": 1.41, "under_conduction": 6.06}, "at the fixed atoms of charge +1": {"vertical_level_eV": 2.5, "relaxation_energy_eV": 2.13}, "eV in a cell of twice the area": 0.38}}], "U = E(q+1) + E(q−1) − 2E(q), in eV, by q": {"+1": {"HSE06": -1.1, "HISS": -0.94, "TASK": -1.23, "r²SCAN": -0.94}}, "charge_states": [{"charge": "+2", "formation_energy_eV": {"HSE06": 3.52, "HISS": 3.26, "r²SCAN": 4.78}, "in_HSE06": {"net_spin_moment_mu_B": 0, "atoms": [{"atom": "Si168", "bonds_angstrom": {"O203": 1.542, "O235": 1.56, "O258": 1.562}, "bond_angles_degrees": [113.3, 121.3, 125.4], "iao_charge": 1.91, "iao_charge_in_the_clean_stack": 1.84}, {"atom": "Si185", "bonds_angstrom": {"O228": 1.567, "O201": 1.6, "O212": 1.649, "O208": 1.826}, "bond_angles_degrees": [83.3, 103.9, 108.1, 109.4, 125.5, 126.8], "iao_charge": 1.84, "iao_charge_in_the_clean_stack": 1.85}], "distances_across_the_defect_angstrom": {"Si168–Si185": 4.29}, "new_bonds_angstrom": {"Si185–O208": 1.83}, "largest_move_of_a_host_atom_angstrom": {"within 5 Å": 1.22, "beyond": 0.92}, "localised_orbitals": [{"eV": 3.89, "spin": "both", "filling": 0.0, "share_on_the_near_atoms": 0.57, "largest_shares": {"Si168": 0.27, "O203": 0.09, "O235": 0.06, "O258": 0.06}}, {"eV": 4.76, "spin": "both", "filling": 0.0, "share_on_the_near_atoms": 0.49, "largest_shares": {"Si168": 0.27, "O203": 0.07, "O235": 0.06, "O258": 0.05}}], "included_correction_for_periodic_images_eV": 0.59, "near_atoms_angstrom": {"Si168": [1.77, -0.28, -0.68], "O203": [1.47, -1.51, 0.19], "O235": [2.24, 1.07, -0.05], "O212": [-1.0, 0.85, -2.15], "O215": [0.33, 2.06, 1.53], "O258": [1.63, -0.22, -2.24], "Si185": [-2.17, 1.36, -1.11], "O228": [-2.92, 0.5, -0.04], "O201": [-1.51, 2.61, -0.37], "Si181": [-0.24, 3.16, 0.51], "Si188": [1.66, -2.6, 1.46], "Si178": [2.36, 2.59, -0.76], "O263": [2.01, 0.65, 2.93], "O205": [1.73, -1.87, 2.87], "O247": [0.42, -3.56, 1.46], "Si169": [2.41, 0.91, -3.19], "Si194": [-4.24, -0.17, 0.7], "O208": [-3.19, 1.44, -2.63]}}, "change of HSE06's formation energy in a cell of twice the area, eV": 0.2, "higher_forms_without_the_electronic_search": {"r²SCAN": [{"eV_higher": 0.27, "net_spin_moment_mu_B": 0}]}}, {"charge": "+1", "formation_energy_eV": {"HSE06": 4.99, "HISS": 4.96, "r²SCAN": 5.63}, "in_HSE06": {"net_spin_moment_mu_B": 1, "atoms": [{"atom": "Si168", "bonds_angstrom": {"O203": 1.577, "O235": 1.591, "O258": 1.596}, "bond_angles_degrees": [110.3, 113.9, 119.7], "iao_charge": 1.62, "iao_charge_in_the_clean_stack": 1.84}, {"atom": "Si185", "bonds_angstrom": {"O228": 1.578, "O201": 1.585, "O212": 1.597}, "bond_angles_degrees": [109.4, 112.1, 125.3], "iao_charge": 1.62, "iao_charge_in_the_clean_stack": 1.85}], "distances_across_the_defect_angstrom": {"Si168–Si185": 2.9}, "largest_move_of_a_host_atom_angstrom": {"within 5 Å": 0.39, "beyond": 0.13}, "hirshfeld_spins": {"Si168": 0.32, "Si185": 0.32, "O235": 0.06, "O201": 0.05}, "hyperfine_couplings_MHz": [{"atom": "Si185", "isotope": "Si-29", "isotropic": -250.4, "principal_values": [-298.6, -226.5, -226.2]}, {"atom": "Si168", "isotope": "Si-29", "isotropic": -244.5, "principal_values": [-292.7, -220.5, -220.4]}, {"atom": "O212", "isotope": "O-17", "isotropic": -61.9, "principal_values": [-76.8, -54.8, -54.2]}, {"atom": "O258", "isotope": "O-17", "isotropic": -33.7, "principal_values": [-49.8, -25.8, -25.4]}], "localised_orbitals": [{"eV": -1.04, "spin": "up", "filling": 1.0, "share_on_the_near_atoms": 0.48, "largest_shares": {"Si168": 0.13, "Si185": 0.13, "O235": 0.04, "O201": 0.04}}, {"eV": 1.71, "spin": "down", "filling": 0.0, "share_on_the_near_atoms": 0.95, "largest_shares": {"Si168": 0.3, "Si185": 0.3, "O235": 0.06, "O201": 0.05}}], "included_correction_for_periodic_images_eV": 0.2, "near_atoms_angstrom": {"Si168": [1.47, -0.14, -0.58], "Si185": [-1.19, 1.03, -0.66], "O203": [1.76, -1.47, 0.21], "O228": [-2.31, 0.48, 0.31], "O235": [2.21, 1.14, 0.01], "O212": [-1.09, 0.73, -2.22], "O258": [1.53, -0.13, -2.17], "O201": [-0.86, 2.55, -0.39], "O215": [0.55, 2.35, 1.71], "Si188": [1.76, -2.57, 1.44], "Si181": [0.15, 3.39, 0.57], "O247": [0.36, -3.27, 1.38], "O263": [2.05, 0.64, 2.96], "Si178": [2.57, 2.6, -0.68], "Si194": [-3.82, -0.1, 0.71], "O205": [1.87, -1.89, 2.87], "Si169": [2.35, 0.92, -3.13]}}, "change of HSE06's formation energy in a cell of twice the area, eV": 0.0, "higher_forms_without_the_electronic_search": {"r²SCAN": [{"eV_higher": 0.73, "net_spin_moment_mu_B": 1, "new_bonds_angstrom": {"Si185–O208": 1.95}}, {"eV_higher": 1.01, "net_spin_moment_mu_B": 1}]}}, {"charge": "0", "formation_energy_eV": {"HSE06": 5.36, "HISS": 5.72, "r²SCAN": 5.55}, "in_HSE06": {"net_spin_moment_mu_B": 0, "atoms": [{"atom": "Si168", "bonds_angstrom": {"O203": 1.619, "O235": 1.635, "O258": 1.646, "Si185": 2.381}, "bond_angles_degrees": [98.6, 103.6, 106.7, 106.8, 111.8, 127.0], "iao_charge": 1.4, "iao_charge_in_the_clean_stack": 1.84}, {"atom": "Si185", "bonds_angstrom": {"O228": 1.621, "O201": 1.631, "O212": 1.64, "Si168": 2.381}, "bond_angles_degrees": [94.4, 103.1, 104.8, 108.1, 117.7, 126.5], "iao_charge": 1.39, "iao_charge_in_the_clean_stack": 1.85}], "distances_across_the_defect_angstrom": {"Si168–Si185": 2.38}, "new_bonds_angstrom": {"Si168–Si185": 2.38}, "largest_move_of_a_host_atom_angstrom": {"within 5 Å": 0.48, "beyond": 0.21}, "localised_orbitals": [{"eV": -0.28, "spin": "both", "filling": 1.0, "share_on_the_near_atoms": 0.85, "largest_shares": {"Si185": 0.22, "Si168": 0.22, "O235": 0.09, "O201": 0.08}}], "included_correction_for_periodic_images_eV": 0.0, "near_atoms_angstrom": {"Si168": [1.23, -0.08, -0.53], "Si185": [-0.96, 0.84, -0.62], "O203": [1.69, -1.44, 0.23], "O228": [-2.24, 0.39, 0.27], "O235": [2.22, 1.11, 0.01], "O212": [-1.08, 0.7, -2.25], "O201": [-0.84, 2.45, -0.39], "O258": [1.54, -0.15, -2.14], "O215": [0.56, 2.36, 1.74], "Si181": [0.13, 3.32, 0.54], "Si188": [1.77, -2.55, 1.41], "Si178": [2.57, 2.55, -0.66], "O263": [2.06, 0.64, 3.01], "O247": [0.44, -3.4, 1.42], "Si194": [-3.74, -0.08, 0.68], "O205": [1.86, -1.91, 2.88], "Si169": [2.36, 0.88, -3.07]}}, "change of HSE06's formation energy in a cell of twice the area, eV": 0.02}], "to_add_to_HSE06's_formation_energies_eV": {"with O from amorphous SiO₂ that is in equilibrium with the element Si": -4.29}, "agreement_of_the_functionals": {"formation_energies_of_one_sign": "3 of 3"}, "run_times": ["r²SCAN relaxation in our DFT code, 15 runs (268 to 269 atoms): 61 to 1,073 s each on 16 vCPUs (AMD EPYC, Intel Xeon, Intel Xeon 6975P-C).", "search of the defect's forms with the learned potential PET-MAD, 2 runs (268 atoms): 188 to 227 s each on 16 vCPUs (Intel Xeon).", "r²SCAN single point with a search for lower states in our DFT code, 4 runs (268 to 269 atoms): 144 to 762 s each on 16 vCPUs (AMD EPYC, Intel Xeon, Intel Xeon 6975P-C, Intel Xeon Platinum 8259CL).", "r²SCAN rough single points on the proposed forms in our DFT code, 2 runs (268 atoms): 93 to 122 s each on 16 vCPUs (AMD EPYC).", "relaxations with a learned potential, and not DFT, 6 runs (268 atoms): 7 to 12 s each on one shared H100.", "r²SCAN relaxation in our DFT code, 2 runs (268 to 269 atoms): 15 to 19 s each on one H100.", "HSE06 relaxation in our DFT code (269 atoms): 459 s on 16 vCPUs (AMD EPYC).", "HSE06 single point with a search for lower states in our DFT code (269 atoms): 43 s on one H200.", "HSE06 relaxation in our DFT code, 6 runs (268 to 537 atoms): 19 to 93 s each on one H100.", "HSE06 single point with a search for lower states in our DFT code, 4 runs (268 atoms): 41 to 57 s each on one H100.", "HISS single point with a search for lower states in our DFT code, 3 runs (268 atoms): 57 to 59 s each on one H100.", "HISS single point with a search for lower states in our DFT code (269 atoms): 66 s on one H200.", "TASK single point with a search for lower states in our DFT code, 3 runs (268 atoms): 13 to 17 s each on one H100.", "TASK single point with a search for lower states in our DFT code (269 atoms): 142 s on 16 vCPUs (AMD EPYC).", "HSE06 relaxation in our DFT code (538 atoms): 42 s on one H200."]}